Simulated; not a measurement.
{"formula": "CsAl(SeO4)2", "space_group": "C2/m", "property": "relaxed structure and formation energy", "method": {"name": "r²SCAN", "program": "dft", "known_error": "On oxides and halides in our tests, it missed measured formation enthalpies by 0.07 eV per atom and volumes by 1% on average. Its competing phases and elements may have used any of our builds. Put on one zero, their energies agreed within 0.13 meV per atom in nine of ten, but about one magnetic run in fifty ended in another state."}, "notes": ["A learned potential took the relaxation's first steps, and DFT finished it. No distortion of lower symmetry was looked for, except any that an order of spins or orbitals brings, so the crystal may be unstable against one.", "The hull is built from a list of measured and predicted phases of these elements, in the same method. Most of those were relaxed by a learned potential and then loosely by DFT, which in a few left the potential's cell as it was.", "A label such as O1 counts that element's sites, in the structure's order.", "The formation energy is relative to bcc Cs, fcc Al, trigonal Se and O₂ molecules.", "The gap in r²SCAN is typically 20 to 30% too narrow, by our tests."], "structure": {"cell": {"a": 8.281, "b": 5.298, "c": 8.78, "beta": 96.19}, "sites": [["Cs", "2a", 0, 0, 0], ["Al", "2c", 0, 0, 0.5], ["Se", "4i", 0.3744, 0, 0.675], ["O", "4i", 0.2265, 0, 0.5348], ["O", "4i", 0.3201, 0, 0.8462], ["O", "8j", 0.0097, 0.2494, 0.3439]], "relaxed_in": "r²SCAN", "before_relaxation": {"source": "a calculated one from the Open Quantum Materials Database", "space_group": "C2/m", "cell": {"a": 8.196, "b": 5.314, "c": 8.49, "beta": 96.29}, "sites": [["Cs", "2a", 0, 0, 0], ["Al", "2c", 0, 0, 0.5], ["Se", "4i", 0.3761, 0, 0.6814], ["O", "4i", 0.2294, 0, 0.5291], ["O", "4i", 0.3168, 0, 0.8595], ["O", "8j", 0.0036, 0.2471, 0.3359]]}}, "values": {"formation_energy_eV_per_atom": -1.506, "energy_above_hull_meV_per_atom": 0, "cohesive_energy_eV_per_atom": 4.18, "band_gap_eV": 4.31, "gap_is_direct": false, "least_direct_gap_eV": 4.38, "density_g_per_cm3": 3.87, "volume_Å3_per_atom": 15.96, "magnetic_order": "none", "dimensions_of_bonding": 3, "is_polar": false, "nearest_neighbours_Å": {"Se–O": 1.61, "Al–O": 1.87, "Cs–O": 3.1}, "neighbours": {"Cs": "10 O (2 at 3.10, 4 at 3.26 and 4 at 3.29 Å)", "Al": "6 O (2 at 1.87 and 4 at 1.91 Å) [AlO₆ octahedron]", "Se": "4 O (1 at 1.61, 1 at 1.64 and 2 at 1.66 Å) [SeO₄ tetrahedron, angles 107 to 116°]", "O1": "1 Se at 1.64 Å and 1 Al at 1.87 Å (Se–O–Al 141°)", "O2": "1 Se at 1.61 Å and 3 Cs (1 at 3.10 and 2 at 3.26 Å)", "O3": "1 Se at 1.66 Å, 1 Al at 1.91 Å (Se–O–Al 134°) and 1 Cs at 3.29 Å"}, "lowest_mixture_of_other_formulas": [{"formula": "Al2(SeO4)3", "space_group": "R-3", "share_of_atoms": 0.708, "formation_energy_eV_per_atom": -1.421, "structure_is_from": "the Materials Project"}, {"formula": "Cs2SeO4", "space_group": "Pnma", "share_of_atoms": 0.292, "formation_energy_eV_per_atom": -1.561, "structure_is_from": "the Materials Project"}], "energy_above_that_mixture_meV_per_atom": -44}, "notes_on_the_results": {"notes": ["Through its 6 O, Al shares corners with 6 Se. Through its 4 O, Se shares corners with 3 Al. That count leaves out Cs.", "Another structure of this formula, one from Alexandria in space group P-3, lies 4 meV per atom below the crystal, which counts as a tie, and has nearly the same volume.", "No moments survive from a start with parallel spins.", "The band gap is indirect, from the zone-boundary point k = (1, 0, 0) to Γ. The least direct gap lies at Γ. Here k is in the reciprocal axes of the conventional cell."]}, "run_times": {"relaxation_and_ground_state": ["The learned potential PET-MAD, first guess at the structure, which DFT may not use (12 atoms): 15 s on 4 vCPUs (AMD EPYC).", "r²SCAN single point, 2 runs (12 atoms): 18 s (50 k-points, spin-polarised) and 21 s (243 k-points) on 4 vCPUs (Intel Xeon).", "r²SCAN relaxation (12 atoms, 50 k-points, 6 steps): 19 s on 4 vCPUs (Intel Xeon).", "r²SCAN single point with band energies (12 atoms, 50 k-points, bands at 103 k-points): 7 s on 16 vCPUs (Intel Xeon).", "r²SCAN single point with band energies (12 atoms, 50 k-points, bands at 10 k-points): 10 s on 4 vCPUs (Intel Xeon).", "Together these used 7.4 vCPU-minutes."]}}